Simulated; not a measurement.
{"formula": "KTiHF6", "space_group": "P1", "property": "electric field gradients and quadrupole couplings", "method": {"name": "r²SCAN", "program": "dft", "known_error": "In our tests on 74 crystals, 83 quadrupole couplings of various elements lay typically 10% from the measured ones, and within 25% four times in five, though small ones can be far off."}, "notes": ["The gradients are for atoms at rest. Vzz is the tensor's principal value of largest size. A coupling is the size of eQVzz/h, for the isotope's tabulated quadrupole moment Q (Stone, IAEA, INDC(NDS)-0833, 2021). A site's number counts its element's sites in the structure's order.", "Our tests had no ²H.", "The remaining notes are on the crystal's structure and ground state.", "The gap of a halide in r²SCAN is typically 25 to 35% too narrow, by our tests."], "values": {"sites": {"K": {"Vzz_1e21_V_per_m2": 0.93, "asymmetry": 0.68, "isotope": "39K", "quadrupole_coupling_size_MHz": 1.36, "highest_NQR_line_MHz": 0.731}, "Ti": {"Vzz_1e21_V_per_m2": -5.21, "asymmetry": 0.74, "Vzz_axis": "at 84° to its shortest bond (to F)", "isotope": "49Ti", "quadrupole_coupling_size_MHz": 31.1, "highest_NQR_line_MHz": 6.27}, "H": {"Vzz_1e21_V_per_m2": 1.25, "asymmetry": 0.07, "isotope": "2H", "quadrupole_coupling_size_MHz": 0.087, "highest_NQR_line_MHz": 0.066}, "F1": {"Vzz_1e21_V_per_m2": 4.86, "asymmetry": 0.12}, "F2": {"Vzz_1e21_V_per_m2": 4.59, "asymmetry": 0.44}, "F3": {"Vzz_1e21_V_per_m2": 9.24, "asymmetry": 0.54}, "F4": {"Vzz_1e21_V_per_m2": 5.24, "asymmetry": 0.6}, "F5": {"Vzz_1e21_V_per_m2": 4.78, "asymmetry": 0.12}, "F6": {"Vzz_1e21_V_per_m2": 14.3, "asymmetry": 0.27}}}, "structure": {"cell": {"a": 4.824, "b": 5.071, "c": 5.7, "alpha": 87.22, "beta": 69.37, "gamma": 84.46}, "sites": [["K", "1a", 0, 0, 0], ["Ti", "1a", 0.278, 0.5525, 0.4083], ["H", "1a", 0.7026, 0.8073, 0.5626], ["F", "1a", 0.0254, 0.4183, 0.6986], ["F", "1a", 0.0992, 0.4507, 0.2022], ["F", "1a", 0.4422, 0.7387, 0.6234], ["F", "1a", 0.4649, 0.7983, 0.1693], ["F", "1a", 0.5556, 0.2844, 0.348], ["F", "1a", 0.9199, 0.8658, 0.5091]], "relaxed_in": "r²SCAN", "starting_structure": "a calculated one from the Alexandria database"}, "ground_state": {"method": "r²SCAN", "program": "dft", "energy_above_hull_meV_per_atom": 30, "magnetic_order": "none"}, "notes_on_the_results": {"notes": ["The remaining notes are on the crystal's structure and ground state.", "The crystal lies 30 meV per atom above another structure of this formula, one from OQMD in space group C2/c."]}, "run_times": {"this_property": ["r²SCAN single point with electric field gradients (9 atoms, 336 k-points): 6 s on 16 vCPUs (AMD EPYC)."]}}